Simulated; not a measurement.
{"formula": "ZrRh", "space_group": "Cmcm", "property": "relaxed structure and formation energy", "method": {"name": "r²SCAN", "program": "dft", "known_error": "On alloys and other crystals with few anions or none in our tests, it missed measured formation enthalpies by 0.05 eV per atom and volumes by 1.5% on average. Its competing phases and elements may have used any of our builds. Put on one zero, their energies agreed within 0.13 meV per atom in nine of ten, but about one magnetic run in fifty ended in another state."}, "notes": ["A learned potential took the relaxation's first steps, and DFT finished it. No distortion of lower symmetry was looked for, except any that an order of spins or orbitals brings, so the crystal may be unstable against one.", "The hull is built from a list of measured and predicted phases of these elements, in the same method. Most of those were relaxed by a learned potential and then loosely by DFT, which in a few left the potential's cell as it was.", "In our tests the cohesive energies of 22 transition metals missed by 0.4 eV per atom on average, and a compound carries its elements' errors in proportion.", "The states at the Fermi level are averaged over about 0.1 eV.", "The formation energy is relative to ω-Zr (lower in r²SCAN than its usual form) and fcc Rh."], "structure": {"cell": {"a": 3.218, "b": 10.055, "c": 4.453}, "sites": [["Zr", "4c", 0, 0.1403, 0.25], ["Rh", "4c", 0, 0.4067, 0.25]], "relaxed_in": "r²SCAN", "before_relaxation": {"source": "a calculated one from the Alexandria database", "space_group": "P2_1/m", "cell": {"a": 3.254, "b": 4.456, "c": 5.298, "beta": 106.82}, "sites": [["Zr", "2e", 0.1349, 0.25, 0.2821], ["Rh", "2e", 0.4116, 0.25, 0.8143]]}}, "values": {"formation_energy_eV_per_atom": -0.851, "energy_above_hull_meV_per_atom": 20, "cohesive_energy_eV_per_atom": 6.42, "band_gap_eV": 0.0, "states_at_fermi_level_per_eV_per_atom": 0.7, "unenhanced_sommerfeld_coefficient_mJ_per_K2_per_mol_of_atoms": 1.65, "density_g_per_cm3": 8.95, "volume_Å3_per_atom": 18.01, "magnetic_order": "none", "dimensions_of_bonding": 3, "is_polar": false, "nearest_neighbours_Å": {"Zr–Rh": 2.68}, "neighbours": {"Zr": "7 Rh (1 at 2.68, 4 at 2.79 and 2 at 2.85 Å) and 8 Zr (2 at 3.22, 4 at 3.52 and 2 at 3.59 Å)", "Rh": "7 Zr (1 at 2.68, 4 at 2.79 and 2 at 2.85 Å) and 4 Rh (2 at 2.91 and 2 at 3.22 Å)"}, "lowest_mixture_of_other_formulas": [{"formula": "Zr3Rh4", "space_group": "R-3", "share_of_atoms": 0.636, "formation_energy_eV_per_atom": -0.875, "structure_is_from": "Alexandria"}, {"formula": "Zr5Rh3", "space_group": "P6_3/mcm", "share_of_atoms": 0.364, "formation_energy_eV_per_atom": -0.642, "structure_is_by_analogy": true}], "energy_above_that_mixture_meV_per_atom": -60}, "measured": ["Measured on RhZr (phase not stated): band gap 0 eV (a metal, no gap).", "Measured on ZrRh (Pm-3m): volume 17.24 Å³/atom (diffraction).", "Measured on ZrRh (Pm-3m): volume 17.89 Å³/atom (diffraction)."], "notes_on_the_results": {"notes": ["The crystal's relaxation began in space group P2_1/m with 4 atoms in the primitive cell, and ended within 0.03 Å of the higher symmetry of space group Cmcm.", "The crystal lies 20 meV per atom above another structure of this formula, one from the Materials Project in space group Pnma. That structure has a formation energy of −0.871 eV per atom and 18.1 Å³ per atom, and is listed with 8 atoms in its primitive cell. On its own mesh of k-points, that structure's gap is zero in r²SCAN. The Materials Project or the COD lists a sample in that space group.", "No lower state came from starting with parallel or opposed spins."]}, "run_times": {"relaxation_and_ground_state": ["The learned potential PET-MAD, first guess at the structure, which DFT may not use (4 atoms): 13 s on 4 vCPUs (Intel Xeon).", "r²SCAN single point, 11 runs: from 11 s (4 atoms, 440 k-points, light settings) to 40 s (8 atoms, 240 k-points, spin-polarised, light settings) on 4 vCPUs (Intel Xeon), summing to 4.3 min.", "r²SCAN relaxation, 2 runs (4 atoms): 5 s (546 k-points, 9 steps) and 24 s (2,940 k-points, 6 steps) on 16 vCPUs.", "r²SCAN single point with band energies (4 atoms, 576 k-points, bands at 805 k-points): 11 s on 16 vCPUs (Intel Xeon).", "Together these used 29 vCPU-minutes."]}}